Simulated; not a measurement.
{"formula": "YSi2", "space_group": "P6/mmm", "property": "shifts of the vibrations at Γ with pressure", "method": {"name": "harmonic modes at Γ, from force constants by perturbation theory in r²SCAN, in cells with 2% less and more volume, with the shape and atoms relaxed", "program": "The DFT code, with our own scripts for the modes and their slopes", "known_error": "In our only test on a metal, Sb, the slope was nearly twice the measured one, while in 14 insulators without moments, half of 62 measured slopes, all under 10 cm⁻¹ per GPa, were met within 0.4."}, "notes": ["A Grüneisen parameter is −d ln ν/d ln V, and a slope is that times the frequency over the bulk modulus, both at zero pressure and 0 K.", "In our tests, two codes' Grüneisen parameters differed by up to 0.15 for lines above 170 cm⁻¹, and mostly by up to 0.4 for those from 90 to 150, and none under 90 was compared. For a line near 90 cm⁻¹ that pressure softens fast, they were −5.9 and −4.4.", "The k-points can move a metal's low modes far: in our tests a denser mesh raised one by half in one metal, and made a large imaginary one real in another.", "Wavevectors q are in the reciprocal axes of the conventional cell.", "The remaining notes are on the crystal's structure and ground state.", "A real form can lie above another if it is made at high pressure or temperature. DFT can also misrank two forms, as r²SCAN puts rutile above anatase, and hcp Co above bcc."], "caution": "Some of these results are doubtful; see the notes after them.", "structure": {"cell": {"a": 4.066, "c": 4.002}, "sites": [["Y", "1a", 0, 0, 0], ["Si", "2d", "1/3", "2/3", 0.5]], "relaxed_in": "r²SCAN", "starting_structure": "a calculated one from the Materials Project"}, "values": {"highest_mode_slope_cm-1_per_GPa": 9.2, "highest_mode_gruneisen_parameter": 1.99, "least_gruneisen_parameter_of_modes_from_50_cm-1": 1.63, "modes": [{"frequency_cm-1": 116, "symmetry": "B1g", "allowed_in": "neither Raman nor infrared", "gruneisen_parameter": 3.3, "slope_cm-1_per_GPa": 4.2, "kinetic_energy_and_motion": "Si 100%"}, {"frequency_cm-1": 168, "symmetry": "E1u", "allowed_in": "infrared", "gruneisen_parameter": 2.6, "slope_cm-1_per_GPa": 4.8, "kinetic_energy_and_motion": "Si 61%, Y 39%"}, {"frequency_cm-1": 264, "symmetry": "A2u", "allowed_in": "infrared", "gruneisen_parameter": 1.63, "slope_cm-1_per_GPa": 4.8, "kinetic_energy_and_motion": "Si 61%, Y 39%"}, {"frequency_cm-1": 416, "symmetry": "E2g", "allowed_in": "Raman", "gruneisen_parameter": 1.99, "slope_cm-1_per_GPa": 9.2, "kinetic_energy_and_motion": "Si 100%; stretches Si–Si"}], "bulk_modulus_GPa": 90, "percent_change_of_axes_for_1_percent_of_volume": {"a": 0.29, "c": 0.42}}, "ground_state": {"method": "r²SCAN", "program": "dft", "energy_above_hull_meV_per_atom": 96, "magnetic_order": "none"}, "notes_on_the_results": {"notes": ["If it's really a metal, free electrons largely hide the infrared lines.", "Its harmonic spectrum, by frozen waves, leaves it unsettled whether any mode is imaginary. The lowest came out at 17i cm⁻¹ at q = (1/8, 1/8, 0).", "The remaining notes are on the crystal's structure and ground state.", "Another structure of this formula, one from the Materials Project in space group I4_1/amd, lies 17 meV per atom below the crystal."]}, "run_times": {"this_property": ["r²SCAN relaxation in a fixed cell, 5 runs (3 atoms, 4,352 k-points, 1 step): 4 to 6 s each on 16 vCPUs (AMD EPYC), summing to 26 s.", "r²SCAN relaxation in a fixed cell, 2 runs (3 atoms, 4,352 k-points, 1 step): 7 to 8 s each on 4 vCPUs (AMD EPYC).", "r²SCAN DFPT Γ-point phonons with their ground state, 3 runs (3 atoms, 16×16×16 k-mesh): 65 to 89 s each on 16 vCPUs (AMD EPYC), summing to 3.7 min.", "Together these used 68 vCPU-minutes."]}}